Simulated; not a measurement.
{"formula": "CaCu3Co4O12", "space_group": "Im-3", "property": "band gap", "method": {"name": "HSE06, without phonons or spin–orbit coupling", "program": "dft", "known_error": "In our tests HSE06 and r²SCAN disagreed on which magnets are half-metals, as on Co₂MnSi and Co₂FeSi, and we have no test of one spin's gap against measurement."}, "notes": ["HSE06 exaggerates a metal's splitting of the spins, and can make a half-metal of one that really has no such gap, or no moments.", "The calculation keeps the crystal's symmetry, so it could miss a gap that needs orbitals or charges to order, or atoms to pair.", "The remaining notes are on the crystal's structure and ground state.", "r²SCAN binds monovalent Cu in oxides too weakly against divalent Cu and the metal, by about 0.1 eV for each Cu atom in our test against measurement. So it makes Cu₂O unstable against CuO and Cu, though the real one is stable.", "r²SCAN+U can choose the wrong magnetic order, or give one to a crystal that really has none."], "caution": "Some of these results are doubtful; see the notes after them.", "values": {"band_gap_eV": 0.0, "gap_of_one_spin_eV": 1.82, "sizes_of_the_largest_moments_within_atomic_spheres_μB": {"O": 0.15}}, "structure": {"cell": {"a": 7.089}, "sites": [["Ca", "2a", 0, 0, 0], ["Cu", "6b", 0, 0.5, 0.5], ["Co", "8c", 0.25, 0.25, 0.25], ["O", "24g", 0, 0.1751, 0.3095]], "relaxed_in": "r²SCAN+U (U = 2.3 eV on Co)", "starting_structure": "a calculated one from the Materials Project"}, "ground_state": {"method": "r²SCAN+U", "program": "dft", "energy_above_hull_meV_per_atom": 47, "band_gap_eV": 0.0, "magnetic_order": "ferromagnetic"}, "notes_on_the_results": {"notes": ["It is a half-metal in HSE06: the majority spin has a gap of 1.82 eV, with the Fermi level about 0.1 eV above the gap's lower edge.", "In r²SCAN+U it isn't a half-metal.", "HSE06's run for the gap ends with other moments than the ground state's: the net moment per formula unit goes from 0.42 to 1.00 μB.", "The remaining notes are on the crystal's structure and ground state.", "In its magnetic order, a distortion strains the crystal by up to 0.2%, which is averaged out in the structure that is given.", "The ground state's Fermi level lies about 0.2 eV below a gap of about 0.5 eV, with 1 hole between them for every 20 atoms.", "The crystal comes out as a metal with its U, which suits insulators: a U favours moments, and an order of charges or orbitals that would open a gap can be missed."]}, "run_times": {"this_property": ["HSE06 single point with band energies (20 atoms, 108 k-points, bands at 5 k-points, spin-polarised): 16 min on 16 vCPUs (AMD EPYC).", "PBEsol+U single point (20 atoms, 16 k-points, spin-polarised): 11 s on 4 vCPUs (AMD EPYC).", "HSE06 single point (20 atoms, 108 k-points, spin-polarised): 13 min on 16 vCPUs (AMD EPYC).", "Together these used 7.9 vCPU-hours."]}}